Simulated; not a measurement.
{"formula": "CoCr2Te4", "space_group": "C2/m", "property": "orbital make-up of the electronic states", "method": {"name": "r²SCAN, with Löwdin's projections of the states", "program": "our DFT code", "known_error": "In our tests on 61 crystals, our DFT code and VASP agreed within 0.05 eV on a centre and 1 point on a share nine times in ten, but another choice of orbitals often changes a share by 10 to 60% of itself, and typically moves a centre by 0.1 eV, or by 0.3 for an early metal's d and 0.7 for a metal's p."}, "notes": ["Our DFT code projects the states on free atoms' orbitals, made orthogonal by Löwdin's method, and our own script averages over energy, so counts and shares are approximate.", "A shell's centre is the mean energy of the middle 80% of its filled states, over all its element's atoms, and its marks are the means around their 10% and 90% points. Its count includes its share of the bonds, so a formally empty shell has one too.", "Energies are from the Fermi level, and states are counted down to −12 eV, or −17 for Cr 3d, Te 5s and Te 5p. A shell may have gaps between its marks, so its centre is a mean and needn't be a level. Weight in a distant band can pull a mark far out, and the centre too.", "Densities of states are of both spins, and are converged to about 5%, except beside narrow peaks and in dips. Those at the Fermi level are averaged over about 0.1 eV, so beside a steep edge they take in its tail.", "The rest of the states lies in shells that aren't named, such as most elements' outer s, or in no orbital, as between the atoms. Most metals' empty p shells aren't projected on, so their neighbours' counts and shares take in part of that weight.", "These states are calculated without spin–orbit coupling, which would split Te 5p.", "The remaining notes are on the crystal's structure and ground state.", "r²SCAN can give a metal moments that are too large, or that the real one lacks, and can choose the wrong order.", "r²SCAN puts the magnetic metals Cr, Fe and Co too low in energy beside many of their compounds, so this crystal's energy above the hull may be too high."], "structure": {"cell": {"a": 13.533, "b": 4.031, "c": 6.894, "beta": 120.33}, "sites": [["Co", "2a", 0, 0, 0], ["Cr", "4i", 0.2543, 0, 0.2668], ["Te", "4i", 0.1198, 0, 0.454], ["Te", "4i", 0.3737, 0, 0.0354]], "relaxed_in": "r²SCAN", "starting_structure": "a calculated one from the Materials Project"}, "values": {"filled_shells": {"Co 3d": {"electrons_per_atom": 7.9, "centre_eV": -1.65, "lower_mark_eV": -3.7, "upper_mark_eV": -0.5}, "Cr 3d": {"electrons_per_atom": 4.9, "centre_eV": -2.17, "lower_mark_eV": -4.3, "upper_mark_eV": -0.9}, "Te 5s": {"electrons_per_atom": 1.8, "centre_eV": -11.48, "lower_mark_eV": -12.4, "upper_mark_eV": -8.4}, "Te 5p": {"electrons_per_atom": 4.4, "centre_eV": -3.17, "lower_mark_eV": -5.3, "upper_mark_eV": -1.0}}, "states_at_the_fermi_level_per_eV_per_atom": 0.31, "mean_states_per_eV_per_atom_in_ranges_from_the_fermi_level": {"−1.5 to 0 eV": 0.87, "−0.3 to 0 eV": 0.41, "0 to 0.3 eV": 0.26, "0 to 1.5 eV": 0.32}, "shares_at_the_fermi_level_percent": {"Te 5p": 56, "Co 3d": 23, "Cr 3d": 16, "Te 5s": 2, "the rest": 4}, "states_at_the_fermi_level_per_eV_per_atom_of_its_element": {"Co 3d": 0.49, "Cr 3d": 0.17, "Te 5s": 0.012, "Te 5p": 0.3}}, "ground_state": {"method": "r²SCAN", "program": "our DFT code", "energy_above_hull_meV_per_atom": 31, "magnetic_order": "ferromagnetic"}, "notes_on_the_results": {"notes": ["Within 1.5 eV of the Fermi level the density of states, per eV and atom and averaged over about 0.1 eV, is highest (1.63) at the lower end of that range. Within 1.5 eV of the Fermi level it is lowest (0.18) at +0.50 eV."]}, "run_times": {"this_property": ["Our DFT code, r²SCAN single point with density of states (7 atoms, 486 k-points, 3,179-point k-mesh for the density of states, spin-polarised): 1.8 min on 16 vCPUs (AMD EPYC)."]}}